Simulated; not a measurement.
{"formula": "VWMo2", "space_group": "Fm-3m", "property": "Bader charges", "method": {"name": "r²SCAN, with Bader's analysis of the density", "program": "our DFT code", "known_error": "In our tests on over 100 crystals, our DFT code's and VASP's mean charges of an element differed by 0.01 e in the median, and by about 0.3 e at most, in perchlorates, where our DFT code's match a calculation with all the electrons."}, "notes": ["A Bader charge is not an oxidation state: in a salt it's usually smaller, and in an alloy it also counts how the atoms share the space.", "Our own script averages the atoms' charges, and gives any maximum of the density on a bond between two like atoms of a non-metal or metalloid to those atoms.", "Electrons between the atoms, as in an electride, count as an atom's unless the density has a maximum there.", "The values leave out spin–orbit coupling."], "values": {"mean_charges_e": {"V": 0.81, "W": -0.35, "Mo": -0.23}, "mean_basin_volumes_Å3": {"V": 10.4, "W": 17.4, "Mo": 16.3}}, "structure": {"cell": {"a": 6.227}, "sites": [["V", "4a", 0, 0, 0], ["W", "4b", 0.5, 0.5, 0.5], ["Mo", "8c", 0.25, 0.25, 0.25]], "relaxed_in": "r²SCAN", "starting_structure": "a calculated one from the Open Quantum Materials Database"}, "ground_state": {"method": "r²SCAN", "program": "our DFT code", "energy_above_hull_meV_per_atom": 0, "magnetic_order": "none"}, "run_times": {"this_property": ["Our DFT code, r²SCAN single point with Bader charges (4 atoms, 15×15×15 k-mesh): 14 s on 4 vCPUs (AMD EPYC)."]}}